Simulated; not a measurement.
{"material": "P6/mmm YGa₂(10-11) on R-3m PdCoO₂(01-12)", "family": "joints between two conductors", "design": {"substrate": "PdCoO2", "film": "YGa2", "fit": 1}, "method": "One abrupt interface between two stoichiometric slabs in vacuum, at 0 K, with the film strained to the substrate. Indices are on the axes of each space group's standard setting. Each crystal was relaxed beforehand in r²SCAN+rVV10 in VASP. The learned potential PET-MAD ranked its faces and endings, and with D3 chose the arrangement, and but for magnetic metals and some other magnets set the film's thinning and inner displacements and each slab's far face, which DFT holds as they are. r²SCAN+rVV10 in our DFT code (PAW, 480 eV, dipole correction) relaxed up to 6 Å on each side of the interface, and the same atoms of each slab alone, for up to three pairs of endings. The values are those of the pair with the highest work of separation less the cost of its two cuts, which is the potential's less what the bare slabs gain in DFT.", "check_against_measurements": {"summary": "The works were compared with published values for 30 pairs. The 6 pairs of solid elements, whose values rest on estimated surface energies, were 0.27 J/m² off (root mean square), but the 24 of a metal on a carbide, nitride or boride, mostly measured as liquid drops and then raised by 28% (the median by which the solid metals' calculated surface energies exceed their liquids' measured surface tensions), were 1.3 J/m² too high on average, and their differences hardly beat predicting none (1.15 against 1.26 J/m²). The work functions of 41 faces, nearly all of elements, were 0.31 eV off, and 0.11 eV too low on average. Works between other compounds, and the distance, are unchecked. About a fifth of the library was added after this comparison: most of its magnets, ordered alloys and semimetals, every crystal of over 24 atoms, and those with Pr, Nd or a noble gas.", "properties": {"work of separation": {"bar": "missed, with an error in a change of 1.18 J/m², against a bar of 0.45 and 1.44 for predicting no change", "least_change_taken_as_resolved": "1.45 J/m²"}, "contact potential": {"bar": "missed, with an error in a change of 0.41 eV, against a bar of 0.30 and 0.82 for predicting no change", "least_change_taken_as_resolved": "0.45 eV"}}}, "warnings": ["Nothing tests how far the two crystals would react in time, or whether this interface could be grown. Other faces, endings or oxygen contents can give very different values."], "substrate": {"formula": "PdCoO2", "space_group": "R-3m", "lattice_lengths_A": [2.817, 2.817, 17.74], "face": "(01-12)", "cells_in_the_ending": 1, "outer_planes_before_relaxing": "O, PdCo at 0.5 Å, O at 1.1 Å, O at 2.4 Å", "on_the_relaxed_bare_face": "each element's outermost atom lies at a depth of 0.0 Å for O, 0.5 Å for Co and 0.6 Å for Pd", "bare_work_function_eV": 5.02}, "film": {"formula": "YGa2", "space_group": "P6/mmm", "lattice_lengths_A": [4.164, 4.164, 4.111], "face": "(10-11)", "cells_in_the_ending": 1, "outer_planes_before_relaxing": "Ga, Y at 0.5 Å, Ga at 0.9 Å, Ga at 2.7 Å", "on_the_relaxed_bare_face": "each element's outermost atom lies at a depth of 0.0 Å for Ga and 0.4 Å for Y", "note": "The lattice lengths are the unstrained crystal's, and the bare levels the strained film's.", "bare_work_function_eV": 4.13}, "fit": "3 cells of YGa₂(10-11) on 4 of PdCoO₂(01-12), with [01-1-1] along [4-1-3-1], in 69.1 Å² and 125 atoms; the film is strained by +3.0% and −1.8% in the plane and +0.0% along its normal", "values": {"work_of_separation_J_per_m2": 2.28, "shortest_distance_across_A": 1.97, "contact_potential_eV": -0.89}, "standard_errors": {}, "definitions": {"work_of_separation_J_per_m2": "The energy to part the interface into two relaxed slabs, with the film still strained.", "shortest_distance_across_A": "The shortest distance between an atom of the substrate and one of the film.", "contact_potential_eV": "The film's work function less the substrate's, on the bare faces that join."}, "search": ["the learned potential PET-MAD, with D3's dispersion, relaxed 32 placings, and has a work of separation of 2.36 J/m² for this one", "PdCoO₂ ends, before relaxing and in one cell of its face, in O, PdCo at 0.5 Å, O at 1.1 Å, O at 2.4 Å", "YGa₂ ends, before relaxing and in one cell of its face, in Ga, Y at 0.5 Å, Ga at 0.9 Å, Ga at 2.7 Å"], "other_endings": [], "bonding": "shortest distance across 1.97 Å (Ga–O, the film's atom first); contacts within 1.17 times their covalent radii and 0.7 Å of both atoms' shortest: Ga–O 2.9 per nm² at 1.97–2.04 Å, Y–O 4.3 per nm² at 2.14–2.71 Å, Ga–Pd 5.8 per nm² at 2.48–2.82 Å, Ga–Co 7.2 per nm² at 2.53–2.79 Å, Y–Pd 2.9 per nm² at 2.70–2.86 Å, Y–Co 2.9 per nm² at 3.02–3.26 Å", "structure": {"cell_A": [[5.634, 6.133, 0.0], [-5.634, 6.133, 0.0], [0.0, 0.0, 38.4]], "symbols": "O Co Pd O O Co Pd O O Co Pd O O Co Pd O O Co Pd O O Co Pd O O Co Pd O O Co Pd O O Co Pd O O Co Pd O O Co Pd O O Co Pd O O Co Pd O O Co Pd O O Co Pd O O Co Pd O O Co Pd O O Co Pd O O Co Pd O O Co Pd O Ga Y Ga Ga Y Ga Ga Y Ga Ga Y Ga Ga Y Ga Ga Y Ga Ga Y Ga Ga Y Ga Ga Y Ga Ga Y Ga Ga Y Ga Ga Y Ga Ga Y Ga Ga Y Ga Ga Y Ga", "substrate_atoms": 80, "positions_from_the_learned_potential_A": [[-1.41, 8.5, 7.43], [2.82, 3.41, 7.97], [-1.41, 6.62, 8.0], [4.23, 4.63, 8.41], [-2.82, 9.18, 9.77], [-1.41, 10.32, 10.28], [-2.82, 7.25, 10.31], [2.82, 5.32, 10.81], [-1.41, 9.83, 12.11], [2.82, 4.84, 12.64], [-1.41, 7.91, 12.64], [4.22, 5.98, 13.18], [2.82, 4.36, 14.47], [4.21, 5.5, 15.01], [-2.8, 8.57, 14.98], [-2.82, 6.64, 15.51], [4.18, 5.02, 16.85], [-2.83, 6.1, 17.35], [-1.44, 9.22, 17.39], [-1.43, 7.27, 17.87], [1.41, 2.37, 7.43], [0.0, 3.41, 7.97], [-4.22, 6.62, 8.0], [1.41, 4.63, 8.41], [0.0, 3.05, 9.77], [1.41, 4.19, 10.28], [0.0, 1.12, 10.31], [0.0, 5.32, 10.81], [1.41, 3.7, 12.11], [-0.0, 4.84, 12.64], [1.41, 1.77, 12.64], [1.41, 5.98, 13.2], [0.01, 4.36, 14.46], [1.41, 5.49, 15.04], [0.01, 2.43, 14.95], [-0.0, 0.51, 15.51], [1.42, 5.0, 16.98], [-0.02, 12.23, 17.36], [1.42, 2.99, 17.34], [-4.24, 7.2, 17.89], [1.41, 8.5, 7.43], [0.0, 9.54, 7.97], [1.41, 6.62, 8.0], [-4.22, 4.63, 8.41], [0.0, 9.18, 9.77], [1.41, 10.32, 10.28], [0.0, 7.25, 10.31], [0.0, 11.46, 10.81], [1.41, 9.83, 12.11], [0.0, 10.97, 12.64], [1.41, 7.91, 12.64], [-4.23, 5.98, 13.16], [-0.01, 10.5, 14.46], [-4.23, 5.5, 14.98], [-0.0, 8.57, 14.98], [0.01, 6.64, 15.52], [-4.24, 5.0, 16.78], [-0.01, 6.18, 17.39], [1.42, 9.22, 17.29], [1.39, 7.3, 17.97], [-1.41, 2.37, 7.43], [-2.82, 3.41, 7.97], [4.23, 6.62, 8.0], [-1.41, 4.63, 8.41], [2.82, 9.18, 9.77], [-1.41, 4.19, 10.28], [2.82, 7.25, 10.31], [-2.82, 5.32, 10.81], [-1.41, 3.7, 12.11], [-2.82, 4.84, 12.64], [-1.41, 1.77, 12.64], [-1.41, 5.98, 13.16], [-2.82, 4.36, 14.46], [-1.4, 5.51, 14.98], [2.81, 8.55, 14.97], [2.81, 6.64, 15.58], [-1.38, 5.03, 16.79], [2.83, 6.19, 17.47], [-1.36, 3.09, 17.23], [4.28, 7.31, 17.9], [-0.95, 4.4, 30.97], [2.61, 8.49, 30.58], [0.24, 2.35, 30.35], [-3.86, 4.4, 28.38], [-0.5, 4.4, 27.9], [2.73, 8.49, 27.5], [-1.34, 2.36, 25.69], [-3.74, 4.4, 25.23], [-0.5, 4.41, 24.77], [0.89, 4.4, 22.85], [-1.35, 2.29, 22.51], [-3.55, 4.39, 21.88], [-2.89, 4.28, 19.32], [-4.53, 6.74, 19.98], [-1.27, 2.4, 19.61], [4.68, 6.44, 30.97], [2.61, 4.4, 30.58], [0.24, 10.53, 30.35], [1.78, 6.45, 28.38], [5.14, 6.45, 27.9], [2.73, 4.4, 27.5], [-1.34, 10.54, 25.69], [1.9, 6.45, 25.23], [5.13, 6.45, 24.77], [-4.49, 6.41, 22.98], [-1.28, 10.56, 22.54], [1.98, 6.4, 22.18], [3.46, 6.27, 20.25], [0.97, 8.15, 19.91], [-0.65, 10.6, 19.38], [-0.95, 8.49, 30.97], [-3.02, 6.44, 30.58], [0.24, 6.44, 30.35], [1.78, 2.36, 28.38], [-0.5, 8.49, 27.9], [-2.91, 6.45, 27.5], [-1.34, 6.45, 25.69], [1.9, 2.36, 25.23], [-0.5, 8.49, 24.77], [1.13, 8.54, 22.97], [-1.35, 6.5, 22.55], [2.05, 2.43, 22.19], [-2.04, 8.64, 20.29], [1.11, 4.42, 19.6], [-1.35, 6.24, 19.59]], "relaxed_positions_A": [[-1.41, 8.5, 7.43], [2.82, 3.41, 7.97], [-1.41, 6.62, 8.0], [4.23, 4.63, 8.41], [-2.82, 9.18, 9.77], [-1.41, 10.32, 10.28], [-2.82, 7.25, 10.31], [2.82, 5.32, 10.81], [-1.41, 9.83, 12.11], [2.82, 4.84, 12.64], [-1.41, 7.91, 12.64], [4.22, 5.98, 13.17], [2.82, 4.35, 14.47], [4.21, 5.5, 15.0], [-2.81, 8.55, 14.97], [-2.82, 6.63, 15.5], [4.18, 5.0, 16.83], [-2.82, 6.07, 17.36], [-1.45, 9.19, 17.34], [-1.43, 7.25, 17.86], [1.41, 2.37, 7.43], [0.0, 3.41, 7.97], [-4.22, 6.62, 8.0], [1.41, 4.63, 8.41], [0.0, 3.05, 9.77], [1.41, 4.19, 10.28], [0.0, 1.12, 10.31], [0.0, 5.32, 10.81], [1.41, 3.7, 12.11], [0.0, 4.84, 12.64], [1.41, 1.77, 12.64], [1.41, 5.98, 13.19], [0.01, 4.35, 14.46], [1.42, 5.49, 15.03], [0.01, 2.41, 14.93], [-0.0, 0.5, 15.49], [1.42, 4.98, 16.97], [-0.02, 12.21, 17.37], [1.42, 2.96, 17.33], [-4.23, 7.17, 17.9], [1.41, 8.5, 7.43], [0.0, 9.54, 7.97], [1.41, 6.62, 8.0], [-4.22, 4.63, 8.41], [0.0, 9.18, 9.77], [1.41, 10.32, 10.28], [0.0, 7.25, 10.31], [0.0, 11.46, 10.81], [1.41, 9.83, 12.11], [0.0, 10.97, 12.64], [1.41, 7.91, 12.64], [-4.23, 5.98, 13.15], [-0.01, 10.48, 14.46], [-4.23, 5.5, 14.97], [0.0, 8.55, 14.97], [0.02, 6.63, 15.51], [-4.24, 4.99, 16.77], [-0.0, 6.15, 17.41], [1.42, 9.2, 17.26], [1.4, 7.3, 17.94], [-1.41, 2.37, 7.43], [-2.82, 3.41, 7.97], [4.23, 6.62, 8.0], [-1.41, 4.63, 8.41], [2.82, 9.18, 9.77], [-1.41, 4.19, 10.28], [2.82, 7.25, 10.31], [-2.82, 5.32, 10.81], [-1.41, 3.7, 12.11], [-2.82, 4.84, 12.64], [-1.41, 1.77, 12.64], [-1.41, 5.98, 13.16], [-2.81, 4.35, 14.45], [-1.4, 5.5, 14.98], [2.81, 8.54, 14.95], [2.8, 6.63, 15.55], [-1.38, 5.02, 16.78], [2.83, 6.16, 17.48], [-1.38, 3.07, 17.18], [4.28, 7.31, 17.86], [-1.01, 4.38, 30.98], [2.56, 8.47, 30.58], [0.19, 2.34, 30.35], [-3.91, 4.39, 28.38], [-0.55, 4.38, 27.9], [2.67, 8.47, 27.51], [-1.39, 2.34, 25.69], [-3.79, 4.39, 25.23], [-0.56, 4.39, 24.77], [0.92, 4.39, 22.9], [-1.36, 2.29, 22.45], [-3.61, 4.38, 21.9], [-2.8, 4.23, 19.32], [-4.48, 6.63, 19.96], [-1.18, 2.32, 19.53], [4.63, 6.43, 30.98], [2.56, 4.38, 30.58], [0.19, 10.51, 30.35], [1.73, 6.43, 28.38], [5.08, 6.43, 27.9], [2.67, 4.39, 27.51], [-1.39, 10.52, 25.69], [1.84, 6.43, 25.23], [5.08, 6.43, 24.77], [-4.53, 6.4, 22.99], [-1.31, 10.54, 22.55], [1.93, 6.38, 22.15], [3.42, 6.23, 20.21], [1.0, 8.15, 19.88], [-0.68, 10.6, 19.31], [-1.01, 8.47, 30.98], [-3.07, 6.43, 30.58], [0.19, 6.42, 30.35], [1.73, 2.34, 28.38], [-0.55, 8.47, 27.9], [-2.96, 6.43, 27.51], [-1.39, 6.43, 25.69], [1.84, 2.34, 25.23], [-0.56, 8.48, 24.77], [1.08, 8.51, 22.96], [-1.37, 6.48, 22.55], [1.98, 2.4, 22.15], [-1.99, 8.64, 20.34], [1.11, 4.39, 19.59], [-1.33, 6.24, 19.56]], "largest_force_eV_per_A": 0.045}, "run_times": ["structure search with the learned potential PET-MAD and D3 (125 atoms): 223 s on 16 vCPUs (AMD EPYC).", "r²SCAN+rVV10 relaxation of a slab in our DFT code, 3 runs (45 to 125 atoms): 43 to 458 s each on 16 vCPUs (AMD EPYC, Intel Xeon).", "r²SCAN+rVV10 single point of a slab in our DFT code, 3 runs (45 to 125 atoms): 56 to 194 s each on 16 vCPUs (AMD EPYC, Intel Xeon)."]}